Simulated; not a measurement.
{"formula": "Ba5Bi3F", "space_group": "I4/mcm", "property": "shifts of the vibrations at Γ with pressure", "method": {"name": "harmonic modes at Γ, from force constants by displacements in r²SCAN+rVV10, in cells with 2% less and more volume, with the shape and atoms relaxed", "program": "The DFT code, with our own scripts for the modes and their slopes", "known_error": "In our tests on 14 insulators without moments, half of 62 measured slopes, all under 10 cm⁻¹ per GPa, were met within 0.4, and nine in ten within 1.1."}, "notes": ["A Grüneisen parameter is −d ln ν/d ln V, and a slope is that times the frequency over the bulk modulus, both at zero pressure and 0 K.", "Under 50 cm⁻¹ neither a Grüneisen parameter nor a slope counts as a value, since a small error in the forces can change them much.", "In our tests, two codes' Grüneisen parameters differed by up to 0.15 for lines above 170 cm⁻¹, and mostly by up to 0.4 for those from 90 to 150, and none under 90 was compared. For a line near 90 cm⁻¹ that pressure softens fast, they were −5.9 and −4.4.", "Polar modes are taken at their transverse frequencies.", "The vibrations are calculated without spin–orbit coupling, which can shift them with such heavy atoms.", "The remaining notes are on the crystal's structure and ground state.", "The ground state's two gaps alone don't show whether spin–orbit coupling has inverted the bands.", "Without spin–orbit coupling, the gap in r²SCAN+rVV10 of a compound of Pb, Bi or Po can be far wider than the real one, as it is in PbTe and Bi₂Te₃.", "With spin–orbit coupling a gap in r²SCAN+rVV10 is usually too narrow, unless the bands are inverted, so it needn't be nearer the real one than the gap without."], "structure": {"cell": {"a": 9.54, "c": 15.502}, "sites": [["Ba", "4c", 0, 0, 0], ["Ba", "16l", 0.152, 0.652, 0.1434], ["Bi", "4a", 0, 0, 0.25], ["Bi", "8h", 0.3482, 0.8482, 0], ["F", "4b", 0, 0.5, 0.25]], "relaxed_in": "r²SCAN+rVV10", "starting_structure": "a calculated one from the Alexandria database"}, "values": {"highest_mode_slope_cm-1_per_GPa": 11.4, "highest_mode_gruneisen_parameter": 1.35, "least_gruneisen_parameter_of_modes_from_50_cm-1": 0.2, "modes": [{"frequency_cm-1": 32, "symmetry": "A1u", "allowed_in": "neither Raman nor infrared", "gruneisen_parameter": null, "slope_cm-1_per_GPa": null, "kinetic_energy_and_motion": "Ba 100%"}, {"frequency_cm-1": 34, "symmetry": "Eg", "allowed_in": "Raman", "gruneisen_parameter": null, "slope_cm-1_per_GPa": null, "kinetic_energy_and_motion": "Bi 56%, Ba 42%"}, {"frequency_cm-1": 44, "symmetry": "Eu", "allowed_in": "infrared", "gruneisen_parameter": null, "slope_cm-1_per_GPa": null, "kinetic_energy_and_motion": "Bi 62%, Ba 38%"}, {"frequency_cm-1": 44, "symmetry": "B2u", "allowed_in": "neither Raman nor infrared", "gruneisen_parameter": null, "slope_cm-1_per_GPa": null, "kinetic_energy_and_motion": "Ba 100%"}, {"frequency_cm-1": 46, "symmetry": "Eg", "allowed_in": "Raman", "gruneisen_parameter": null, "slope_cm-1_per_GPa": null, "kinetic_energy_and_motion": "Bi 78%, Ba 21%"}, {"frequency_cm-1": 48, "symmetry": "A2g", "allowed_in": "neither Raman nor infrared", "gruneisen_parameter": null, "slope_cm-1_per_GPa": null, "kinetic_energy_and_motion": "Ba 53%, Bi 47%"}, {"frequency_cm-1": 48, "symmetry": "B1u", "allowed_in": "neither Raman nor infrared", "gruneisen_parameter": null, "slope_cm-1_per_GPa": null, "kinetic_energy_and_motion": "Ba 60%, Bi 40%"}, {"frequency_cm-1": 50, "symmetry": "A2u", "allowed_in": "infrared", "gruneisen_parameter": null, "slope_cm-1_per_GPa": null, "kinetic_energy_and_motion": "Ba 65%, Bi 35%"}, {"frequency_cm-1": 50, "symmetry": "Eu", "allowed_in": "infrared", "gruneisen_parameter": null, "slope_cm-1_per_GPa": null, "kinetic_energy_and_motion": "Ba 55%, Bi 45%"}, {"frequency_cm-1": 50, "symmetry": "B1g", "allowed_in": "Raman", "gruneisen_parameter": null, "slope_cm-1_per_GPa": null, "kinetic_energy_and_motion": "Ba 82%, Bi 18%"}, {"frequency_cm-1": 55, "symmetry": "Eg", "allowed_in": "Raman", "gruneisen_parameter": 1.0, "slope_cm-1_per_GPa": 2.0, "kinetic_energy_and_motion": "Ba 76%, Bi 22%"}, {"frequency_cm-1": 57, "symmetry": "A2g", "allowed_in": "neither Raman nor infrared", "gruneisen_parameter": 1.1, "slope_cm-1_per_GPa": 2.1, "kinetic_energy_and_motion": "Bi 56%, Ba 44%"}, {"frequency_cm-1": 58, "symmetry": "A2u", "allowed_in": "infrared", "gruneisen_parameter": 3.1, "slope_cm-1_per_GPa": 6.3, "kinetic_energy_and_motion": "Bi 56%, Ba 44%"}, {"frequency_cm-1": 58, "symmetry": "B2g", "allowed_in": "Raman", "gruneisen_parameter": 0.2, "slope_cm-1_per_GPa": 0.5, "kinetic_energy_and_motion": "Ba 55%, Bi 43%"}, {"frequency_cm-1": 63, "symmetry": "Eu", "allowed_in": "infrared", "gruneisen_parameter": 0.8, "slope_cm-1_per_GPa": 1.8, "kinetic_energy_and_motion": "Ba 50%, Bi 49%"}, {"frequency_cm-1": 66, "symmetry": "Eg", "allowed_in": "Raman", "gruneisen_parameter": 1.6, "slope_cm-1_per_GPa": 3.9, "kinetic_energy_and_motion": "Ba 92%"}, {"frequency_cm-1": 66, "symmetry": "B1g", "allowed_in": "Raman", "gruneisen_parameter": 1.4, "slope_cm-1_per_GPa": 3.4, "kinetic_energy_and_motion": "Bi 82%, Ba 18%"}, {"frequency_cm-1": 67, "symmetry": "Eu", "allowed_in": "infrared", "gruneisen_parameter": 1.1, "slope_cm-1_per_GPa": 2.5, "kinetic_energy_and_motion": "Ba 74%, Bi 25%"}, {"frequency_cm-1": 70, "symmetry": "A1g", "allowed_in": "Raman", "gruneisen_parameter": 0.6, "slope_cm-1_per_GPa": 1.6, "kinetic_energy_and_motion": "Bi 65%, Ba 35%"}, {"frequency_cm-1": 71, "symmetry": "A2u", "allowed_in": "infrared", "gruneisen_parameter": 0.8, "slope_cm-1_per_GPa": 2.2, "kinetic_energy_and_motion": "Ba 68%, Bi 30%"}, {"frequency_cm-1": 74, "symmetry": "B1u", "allowed_in": "neither Raman nor infrared", "gruneisen_parameter": 1.3, "slope_cm-1_per_GPa": 3.4, "kinetic_energy_and_motion": "Bi 58%, Ba 42%"}, {"frequency_cm-1": 75, "symmetry": "A2g", "allowed_in": "neither Raman nor infrared", "gruneisen_parameter": 1.2, "slope_cm-1_per_GPa": 3.1, "kinetic_energy_and_motion": "Bi 96%"}, {"frequency_cm-1": 81, "symmetry": "Eu", "allowed_in": "infrared", "gruneisen_parameter": 1.0, "slope_cm-1_per_GPa": 3.0, "kinetic_energy_and_motion": "Ba 60%, Bi 39%"}, {"frequency_cm-1": 90, "symmetry": "A1u", "allowed_in": "neither Raman nor infrared", "gruneisen_parameter": 1.0, "slope_cm-1_per_GPa": 3.3, "kinetic_energy_and_motion": "Ba 100%"}, {"frequency_cm-1": 94, "symmetry": "Eu", "allowed_in": "infrared", "gruneisen_parameter": 1.4, "slope_cm-1_per_GPa": 4.6, "kinetic_energy_and_motion": "Ba 75%, Bi 25%"}, {"frequency_cm-1": 95, "symmetry": "Eg", "allowed_in": "Raman", "gruneisen_parameter": 1.2, "slope_cm-1_per_GPa": 4.2, "kinetic_energy_and_motion": "Ba 62%, Bi 36%"}, {"frequency_cm-1": 95, "symmetry": "A1g", "allowed_in": "Raman", "gruneisen_parameter": 1.0, "slope_cm-1_per_GPa": 3.3, "kinetic_energy_and_motion": "Ba 70%, Bi 30%"}, {"frequency_cm-1": 97, "symmetry": "B2g", "allowed_in": "Raman", "gruneisen_parameter": 1.1, "slope_cm-1_per_GPa": 3.6, "kinetic_energy_and_motion": "Ba 82%, Bi 17%"}, {"frequency_cm-1": 98, "symmetry": "A2u", "allowed_in": "infrared", "gruneisen_parameter": 1.0, "slope_cm-1_per_GPa": 3.5, "kinetic_energy_and_motion": "Ba 66%, Bi 32%"}, {"frequency_cm-1": 105, "symmetry": "B2g", "allowed_in": "Raman", "gruneisen_parameter": 0.9, "slope_cm-1_per_GPa": 3.2, "kinetic_energy_and_motion": "Ba 59%, Bi 39%"}, {"frequency_cm-1": 109, "symmetry": "Eu", "allowed_in": "infrared", "gruneisen_parameter": 0.8, "slope_cm-1_per_GPa": 3.1, "kinetic_energy_and_motion": "Ba 90%"}, {"frequency_cm-1": 133, "symmetry": "B1u", "allowed_in": "neither Raman nor infrared", "gruneisen_parameter": 1.2, "slope_cm-1_per_GPa": 5.6, "kinetic_energy_and_motion": "Ba 98%"}, {"frequency_cm-1": 135, "symmetry": "A1g", "allowed_in": "Raman", "gruneisen_parameter": 1.0, "slope_cm-1_per_GPa": 5.0, "kinetic_energy_and_motion": "Ba 95%"}, {"frequency_cm-1": 208, "symmetry": "Eg", "allowed_in": "Raman", "gruneisen_parameter": 1.6, "slope_cm-1_per_GPa": 11.9, "kinetic_energy_and_motion": "F 94%; stretches Ba–F"}, {"frequency_cm-1": 209, "symmetry": "Eu", "allowed_in": "infrared", "gruneisen_parameter": 1.61, "slope_cm-1_per_GPa": 12.1, "kinetic_energy_and_motion": "F 93%; stretches Ba–F"}, {"frequency_cm-1": 234, "symmetry": "A2u", "allowed_in": "infrared", "gruneisen_parameter": 1.34, "slope_cm-1_per_GPa": 11.2, "kinetic_energy_and_motion": "F 95%; stretches Ba–F"}, {"frequency_cm-1": 236, "symmetry": "B2g", "allowed_in": "Raman", "gruneisen_parameter": 1.35, "slope_cm-1_per_GPa": 11.4, "kinetic_energy_and_motion": "F 96%; stretches Ba–F"}], "bulk_modulus_GPa": 28, "percent_change_of_axes_for_1_percent_of_volume": {"a": 0.31, "c": 0.38}}, "ground_state": {"method": "r²SCAN+rVV10", "program": "dft", "energy_above_hull_meV_per_atom": 0, "magnetic_order": "none"}, "notes_on_the_results": {"notes": ["A separate calculation of its harmonic spectrum, by frozen waves, found no imaginary mode at its own wavevectors."]}, "run_times": {"this_property": ["r²SCAN+rVV10 relaxation in a fixed cell, 5 runs (18 atoms, 75 k-points): from 9 s (2 steps) to 23 s (3 steps) on 16 vCPUs (AMD EPYC), summing to 80 s.", "r²SCAN+rVV10 finite-difference Γ-point phonons with their ground state, 4 runs (18 atoms): from 2.2 min (32 k-points) to 17 min (128 k-points) on 16 vCPUs, summing to 38 min.", "Together these used 10 vCPU-hours."]}}